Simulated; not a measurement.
{"formula": "NaH2As3O9", "space_group": "P-1", "property": "band gap", "method": {"name": "HSE06, without phonons or spin–orbit coupling, but for the values that name the coupling", "program": "dft"}, "notes": ["Coordinates of k are in the reciprocal axes of the conventional cell."], "structure": {"cell": {"a": 7.203, "b": 7.581, "c": 7.862, "alpha": 110.04, "beta": 107.28, "gamma": 106.3}, "sites": [["Na", "2i", 0.1826, 0.1796, 0.4578], ["H", "2i", 0.1315, 0.8073, 0.8867], ["H", "2i", 0.3748, 0.6368, 0.5765], ["As", "2i", 0.134, 0.6545, 0.333], ["As", "2i", 0.3115, 0.1624, 0.0477], ["As", "2i", 0.3462, 0.5648, 0.0235], ["O", "2i", 0.1029, 0.5567, 0.8543], ["O", "2i", 0.1053, 0.859, 0.4528], ["O", "2i", 0.1058, 0.9234, 0.8722], ["O", "2i", 0.184, 0.3145, 0.0023], ["O", "2i", 0.2219, 0.5352, 0.4688], ["O", "2i", 0.317, 0.7177, 0.2392], ["O", "2i", 0.3945, 0.1985, 0.2799], ["O", "2i", 0.4078, 0.4311, 0.8186], ["O", "2i", 0.4916, 0.8159, 0.0364]], "relaxed_in": "r²SCAN", "starting_structure": "a measured one from the Crystallography Open Database"}, "values": {"band_gap_eV": 5.05, "gap_type": "direct", "valence_top_at": "Γ", "conduction_bottom_at": "Γ", "least_direct_gap_eV": 5.05, "band_gap_with_spin_orbit_eV": 5.05}, "ground_state": {"method": "r²SCAN", "program": "dft", "energy_above_hull_meV_per_atom": 0, "band_gap_eV": 3.8, "magnetic_order": "none"}, "notes_on_the_results": {"notes": ["The valence bands are as high at the zone-boundary point k = (0.5, 0, −0.5), to within 0.01 eV.", "Spin–orbit coupling doesn't change the gap in r²SCAN on this structure, and so is taken not to change HSE06's."], "on_the_method": {"known_error": "In our tests on crystals other than halides to which it gave 4 to 6 eV, HSE06 missed 14 measured band gaps by 0.4 eV on average, nearly always too narrow, and 28 edges of absorption by as much, either way."}}, "run_times": {"this_property": ["HSE06 single point with band energies (30 atoms, 3×3×3 k-mesh, bands at 8 k-points): 54 s on 16 vCPUs (AMD EPYC).", "r²SCAN+SOC single point with band energies (30 atoms, 36 k-points, with a search for the band edges over many further k-points): 24 s on 16 vCPUs (AMD EPYC).", "Together these used 21 vCPU-minutes.", "Of these, the runs added for a study of the band edges with spin–orbit coupling (methods run: r²SCAN+SOC) used 6.4 vCPU-minutes.", "A calculation may also rest on runs that weren't added for it."]}}